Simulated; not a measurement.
{"formula": "Ti5Rh4Ga", "space_group": "P4/mmm", "property": "relaxed structure and formation energy", "method": {"name": "r²SCAN", "program": "dft", "known_error": "On alloys and other crystals with few anions or none in our tests, it missed measured formation enthalpies by 0.05 eV per atom and volumes by 1.5% on average. Its competing phases and elements may have used any of our builds. Put on one zero, their energies agreed within 0.13 meV per atom in nine of ten, but about one magnetic run in fifty ended in another state."}, "notes": ["A learned potential took the relaxation's first steps, and DFT finished it. No distortion of lower symmetry was looked for, except any that an order of spins or orbitals brings, so the crystal may be unstable against one.", "The hull is built from a list of measured and predicted phases of these elements, in the same method. Most of those were relaxed by a learned potential and then loosely by DFT, which in a few left the potential's cell as it was.", "In our tests the cohesive energies of 22 transition metals missed by 0.4 eV per atom on average, and a compound carries its elements' errors in proportion.", "The states at the Fermi level are averaged over about 0.1 eV.", "A label such as Ti1 counts that element's sites, in the structure's order.", "The formation energy is relative to ω-Ti (lower in r²SCAN than its usual form), fcc Rh and α-Ga.", "Our list of phases has no other structure of this formula, so none was compared."], "caution": "Some of these results are doubtful; see the notes after them.", "structure": {"cell": {"a": 3.198, "c": 14.589}, "sites": [["Ti", "1a", 0, 0, 0], ["Ti", "2g", 0, 0, 0.1986], ["Ti", "2g", 0, 0, 0.3963], ["Rh", "2h", 0.5, 0.5, 0.0998], ["Rh", "2h", 0.5, 0.5, 0.3002], ["Ga", "1d", 0.5, 0.5, 0.5]], "relaxed_in": "r²SCAN", "before_relaxation": {"source": "a calculated one from the Alexandria database", "space_group": "P4/mmm", "cell": {"a": 3.202, "c": 14.816}, "sites": [["Ti", "1a", 0, 0, 0], ["Ti", "2g", 0, 0, 0.1986], ["Ti", "2g", 0, 0, 0.396], ["Rh", "2h", 0.5, 0.5, 0.0997], ["Rh", "2h", 0.5, 0.5, 0.2999], ["Ga", "1d", 0.5, 0.5, 0.5]]}}, "values": {"formation_energy_eV_per_atom": -0.699, "energy_above_hull_meV_per_atom": 81, "cohesive_energy_eV_per_atom": 5.5, "band_gap_eV": 0.0, "states_at_fermi_level_per_eV_per_atom": 1.05, "unenhanced_sommerfeld_coefficient_mJ_per_K2_per_mol_of_atoms": 2.47, "density_g_per_cm3": 8.02, "volume_Å3_per_atom": 14.92, "magnetic_order": "ferromagnetic", "kind_of_order_is_decided_in_this_method": false, "net_moment_μB_per_formula_unit": 1.17, "dimensions_of_bonding": 3, "is_polar": false, "nearest_neighbours_Å": {"Ti–Rh": 2.66, "Ti–Ga": 2.72}, "neighbours": {"Ti1": "8 Rh at 2.69 Å and 6 Ti (2 at 2.90 and 4 at 3.20 Å)", "Ti2": "8 Rh (4 at 2.68 and 4 at 2.70 Å) and 6 Ti (1 at 2.88, 1 at 2.90 and 4 at 3.20 Å)", "Ti3": "4 Rh at 2.66 Å, 4 Ga at 2.72 Å and 6 Ti (1 at 2.88, 1 at 3.03 and 4 at 3.20 Å)", "Rh1": "8 Ti (4 at 2.68 and 4 at 2.69 Å) and 2 Rh at 2.91 and 2.92 Å", "Rh2": "8 Ti (4 at 2.66 and 4 at 2.70 Å), 1 Ga at 2.91 Å and 1 Rh at 2.92 Å", "Ga": "8 Ti at 2.72 Å, 2 Rh at 2.91 Å and 4 Ga at 3.20 Å"}, "lowest_mixture_of_other_formulas": [{"formula": "Ti2Rh", "space_group": "I4/mmm", "share_of_atoms": 0.6, "formation_energy_eV_per_atom": -0.667, "structure_is_from": "the Materials Project"}, {"formula": "Rh2TiGa", "space_group": "I4/mmm", "share_of_atoms": 0.4, "formation_energy_eV_per_atom": -0.951, "structure_is_from": "OQMD"}], "energy_above_that_mixture_meV_per_atom": 81}, "notes_on_the_results": {"notes": ["The magnetic order is undecided, since the lowest states are too close to rank with confidence. DFT often gives a metal weak moments that the real one lacks, so this one's may not be real."]}, "run_times": {"relaxation_and_ground_state": ["The learned potential PET-MAD, first guess at the structure, which DFT may not use (10 atoms): 10 s on 4 vCPUs (AMD EPYC).", "r²SCAN single point, 8 runs (10 atoms): from 11 s (256 k-points, light settings) to 51 s (256 k-points, spin-polarised, light settings) on 4 vCPUs (AMD EPYC), summing to 3.4 min.", "r²SCAN single point, 4 runs (20 atoms, spin-polarised): from 14 s (128 k-points, light settings) to 29 s (288 k-points) on 16 vCPUs (AMD EPYC), summing to 80 s.", "r²SCAN relaxation, 2 runs (10 atoms, 288 k-points, spin-polarised, 8 steps): 29 to 52 s each on 16 vCPUs.", "r²SCAN single point with band energies (10 atoms, 576 k-points, bands at 162 k-points, spin-polarised): 18 s on 16 vCPUs (AMD EPYC).", "Together these used 62 vCPU-minutes."]}}